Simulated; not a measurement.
{"formula": "SiC", "space_group": "F-43m", "property": "a dopant's or impurity's charge states, levels and formation energy", "of": {"defect": "Re on C's site"}, "series": ["Guests on C's site in SiC (F-43m)", "Re on C's site in different crystals"], "results": {"r²SCAN": {"method": {"name": "r²SCAN supercell at one k-point, searched from several starting structures in PBEsol, corrected for its size, and set against HSE06's band edges, with the energies of the states that are stable or nearly so from a larger supercell of 144 atoms", "program": "VASP 6.6.1 for the supercells and the alignment of the band edges, and our DFT code for the host's permittivities, gap in HSE06 and competing phases, with our own scripts for the search, the relaxations and the size correction", "known_error": "As it's run here, against 33 measured levels of 4d and 5d metals on a site (21 in Si or Ge), this method was 0.18 eV off on average, or 14% of the gap (35% at worst), and mostly too high, where guessing mid-gap is 26% off. Any that it didn't find in the gap (5) count as at its edge. That passed our mark. The tests of the method as it's run here weren't blind: the calculation, and our rules for which values count, were refined after results on those cases had been seen, though nothing was fitted to them. Formation energies were checked only for 8 interstitial 3d metals in Si, and were 0.43 eV (16%) from measured ones on average, and mostly too low.", "formation_energies": "They are VASP's, all lowered by 0.10 eV, which is our DFT code's difference from it on single points at a charge of +1, each with its own elements. That is because VASP's PAW files here are lighter."}, "values": {"host_band_gap_in_HSE06_eV": 2.23, "stable_charges": [3, 2, 1, 0], "further_charges_may_be_stable": true, "transition_levels": [{"charges": "+3/+2", "above_valence_band_eV": 0.39, "below_conduction_band_eV": 1.84}, {"charges": "+2/+1", "above_valence_band_eV": 0.88, "below_conduction_band_eV": 1.35}, {"charges": "+1/0", "above_valence_band_eV": 1.93, "below_conduction_band_eV": 0.3}], "formation_energy_with_fermi_level_at_valence_band_top_eV": {"+3": 5.16, "+2": 5.55, "+1": 6.42, "0": 8.35, "-1": 10.82}, "formation_energy_with_fermi_level_in_mid_gap_eV": 7.54, "growth_for_these_energies": {"favours_the_defect": "most", "chemical_potentials_from_elements_at_0_K_eV": {"Re": -0.12, "C": 0.0}, "in_equilibrium_with": ["solid Re₂C from the Materials Project", "solid Re₄Si₇ from the Materials Project"]}, "unpaired_electrons": {"+3": 0, "+2": 1, "+1": 2, "0": 1}, "capture_of_a_carrier": {"charge_before": 2, "captures": "electron", "zero_phonon_line_eV": 1.35, "relaxation_energy_eV": 0.27, "mean_phonon_energy_meV": 76, "huang_rhys_factor": 3.6, "classical_barrier_to_nonradiative_capture_eV": 1.05, "emission_peak_if_radiative_eV": 1.08, "emission_width_at_300_K_eV": 0.36}}, "bader_charges": {"method": "Bader's partition of r²SCAN's density in our DFT code, on VASP's structures and spins, in units of e. They are usually much smaller than formal charges.", "by_the_cell's_charge": {"+3": {"guest": -0.82, "atom_that_it_replaces": -2.89, "nearest_neighbours": [{"element": "Si", "count": 4, "mean_charge": 2.57, "in_the_perfect_crystal": 2.89}, {"element": "C", "count": 3, "mean_charge": -2.65, "in_the_perfect_crystal": -2.89}]}, "+2": {"guest": -1.06, "atom_that_it_replaces": -2.89, "nearest_neighbours": [{"element": "Si", "count": 4, "mean_charge": 2.55, "in_the_perfect_crystal": 2.89}, {"element": "C", "count": 3, "mean_charge": -2.7, "in_the_perfect_crystal": -2.89}]}, "+1": {"guest": -1.27, "atom_that_it_replaces": -2.89, "nearest_neighbours": [{"element": "Si", "count": 4, "mean_charge": 2.52, "in_the_perfect_crystal": 2.89}, {"element": "C", "count": 3, "mean_charge": -2.75, "in_the_perfect_crystal": -2.89}]}, "0": {"guest": -1.57, "atom_that_it_replaces": -2.89, "nearest_neighbours": [{"element": "Si", "count": 4, "mean_charge": 2.47, "in_the_perfect_crystal": 2.89}, {"element": "C", "count": 3, "mean_charge": -2.77, "in_the_perfect_crystal": -2.89}]}}}, "second_code": {"method": "Our DFT code repeated the stable states in r²SCAN as single points on VASP's structures and spins, with its own PAW files and its own energies of the elements. It then searched each for a lower electronic state, with the spin free and the atoms held. The structures, the band edges, any change in a larger supercell and any hydrogen-like estimate are taken from the first calculation, so those aren't checked.", "levels_above_valence_band": {"(+3/+2)": {"VASP_eV": 0.39, "dft_eV": 0.4, "difference_as_percent_of_the_gap": 0.5}, "(+2/+1)": {"VASP_eV": 0.88, "dft_eV": 0.88, "difference_as_percent_of_the_gap": 0.1}, "(+1/0)": {"VASP_eV": 1.93, "dft_eV": 1.92, "difference_as_percent_of_the_gap": -0.4}}, "formation_energy_from_the_elements_in_mid_gap": {"VASP_eV": 7.51, "dft_eV": 7.41, "difference_as_percent": -1.3}, "search_by_charge": {"+3": "It found no state more than 0.05 eV lower.", "+2": "It found no state more than 0.05 eV lower.", "+1": "It found no state more than 0.05 eV lower.", "0": "It found no state more than 0.05 eV lower."}}, "g0w0": {"method": "Our DFT code ran G₀W₀ from r²SCAN, without spin–orbit coupling, on the host's own cell, with a k-mesh of 6×6×6, and on the defect's closed shells, with the supercell's 72 sites and one k-point. A closed shell's quasiparticle gives the level with the atoms held, and our own code corrects that for the cell's size, taking its charge as a point. VASP's energy of the relaxation that follows is added where an electron leaves, and subtracted where one arrives. A level that takes several electrons at once is the mean of its steps. These levels weren't converged in the cell's size or checked against measurements, and a d or f level can depend strongly on the functional from which G₀W₀ starts.", "host's_gap_eV": 2.59, "levels": {"(+3/+2)": {"r²SCAN's_level_as_percent_of_HSE06's_gap": 17, "G₀W₀'s_level_above_its_valence_band_eV": 0.31, "as_percent_of_its_gap": 12, "steps": [{"from_charge": 3, "to_charge": 2, "G₀W₀'s_level_with_the_atoms_held_eV": 0.58, "r²SCAN's_relaxation_energy_eV": 0.28, "change_in_a_larger_supercell_eV": 0.01}]}}}}, "HSE06": {"method": {"name": "HSE06 supercell at one k-point, with the atoms relaxed from where r²SCAN left them after a search in PBEsol, and corrected for its size, with r²SCAN's changes of energy in a larger supercell of 144 atoms", "program": "Our DFT code, after the semilocal runs in VASP 6.6.1, with our own scripts for the search, the relaxations and the size correction", "known_error": "As it's run here, against 33 measured levels of 4d and 5d metals on a site (21 in Si or Ge), this method was 0.12 eV off on average, or 10% of the gap (32% at worst), and mostly too high, where guessing mid-gap is 26% off. Any that it didn't find in the gap (6) count as at its edge. That passed our mark. The tests of the method as it's run here weren't blind: the calculation, and our rules for which values count, were refined after results on those cases had been seen, though nothing was fitted to them."}, "values": {"host_band_gap_eV": 2.23, "stable_charges": [3, 2, 1, 0], "further_charges_may_be_stable": true, "transition_levels": [{"charges": "+3/+2", "above_valence_band_eV": 0.22, "below_conduction_band_eV": 2.01}, {"charges": "+2/+1", "above_valence_band_eV": 0.73, "below_conduction_band_eV": 1.5}, {"charges": "+1/0", "above_valence_band_eV": 1.77, "below_conduction_band_eV": 0.46}], "capture_of_a_carrier": {"charge_before": 2, "captures": "electron", "zero_phonon_line_eV": 1.5, "relaxation_energy_eV": 0.3, "mean_phonon_energy_meV": 74, "huang_rhys_factor": 4.1, "classical_barrier_to_nonradiative_capture_eV": 1.19, "emission_peak_if_radiative_eV": 1.2, "emission_width_at_300_K_eV": 0.37}}}, "DD-RSH-CAM": {"method": {"name": "DD-RSH-CAM supercell at one k-point, with the atoms relaxed from where r²SCAN left them after a search in PBEsol, and corrected for its size, with r²SCAN's changes of energy in a larger supercell of 144 atoms", "program": "Our DFT code, after the semilocal runs in VASP 6.6.1, with our own scripts for the search, the relaxations and the size correction", "known_error": "As it's run here, against 31 measured levels of 4d and 5d metals on a site (21 in Si or Ge), this method was 0.17 eV off on average, or 13% of the gap (32% at worst), and mostly too high, where guessing mid-gap is 25% off. Any that it didn't find in the gap (6) count as at its edge. That passed our mark. It gave no value for 2 more. The tests of the method as it's run here weren't blind: the calculation, and our rules for which values count, were refined after results on those cases had been seen, though nothing was fitted to them."}, "values": {"host_band_gap_eV": 2.44, "stable_charges": [3, 2, 1, 0], "further_charges_may_be_stable": true, "transition_levels": [{"charges": "+3/+2", "above_valence_band_eV": 0.35, "below_conduction_band_eV": 2.09}, {"charges": "+2/+1", "above_valence_band_eV": 0.85, "below_conduction_band_eV": 1.59}, {"charges": "+1/0", "above_valence_band_eV": 1.93, "below_conduction_band_eV": 0.51}], "capture_of_a_carrier": {"charge_before": 2, "captures": "electron", "zero_phonon_line_eV": 1.59, "relaxation_energy_eV": 0.3, "mean_phonon_energy_meV": 75, "huang_rhys_factor": 4.1, "classical_barrier_to_nonradiative_capture_eV": 1.38, "emission_peak_if_radiative_eV": 1.29, "emission_width_at_300_K_eV": 0.37}}}}, "agreement": "The functionals r²SCAN, HSE06 and DD-RSH-CAM agree that this defect can turn positive (a donor level), and that it is stable at a charge of +3, +2, +1 and 0. A level counts here however deep it is, and needn't dope the crystal. Further charges may be stable in each. Of the levels that can be compared, (+1/0) differs most: r²SCAN, HSE06 and DD-RSH-CAM put it 87%, 79% and 79% of the way up their gaps, and differ by 8% of the gap. These results aren't independent: the hybrids start from r²SCAN's structures and spins, or from each other's, and try no other charge, and r²SCAN takes HSE06's band edges.", "formation_energy_from_the_elements_in_mid_gap": {"about": "The guest comes from its element at 0 K, and any atom that it replaces returns to its own, so no compound limits their chemical potentials. The Fermi level is in the middle of HSE06's gap, and each method has its own lowest charge there. The elements have r²SCAN's structures and magnetic orders in each method, but for weak moments and moves worth under 0.05 eV, and any change that r²SCAN found in a larger supercell is added in each. Unless it's noted otherwise, the r²SCAN and rev-vdW-DF2 values are VASP's, shifted by our DFT code's difference from it on single points in r²SCAN. The HSE06 value comes from the same code and supercells as its levels, with no dispersion forces. The rev-vdW-DF2 value comes from single points in VASP on r²SCAN's structures and spins, at each charge within 0.5 eV of the lowest in r²SCAN. HSE06's and rev-vdW-DF2's formation energies haven't been checked against measurements. HSE06's value rests on elemental Re, and a hybrid is poorly suited to a metal with partly filled d bands.", "r²SCAN": {"program": "VASP, shifted towards our DFT code", "charge": 1, "energy_eV": 7.41}, "HSE06": {"program": "our DFT code", "charge": 1, "energy_eV": 7.22, "by_charge_with_fermi_level_at_valence_band_top_eV": {"+3": 5.16, "+2": 5.38, "+1": 6.11, "0": 7.87}}, "rev-vdW-DF2": {"program": "VASP, shifted towards our DFT code", "charge": 1, "energy_eV": 7.42}, "agreement": {"on_the_sign": "they agree", "spread_eV": 0.2, "spread_as_percent_of_the_mean_size": 3}}, "explaining_quantities": {"about": "These are for the first supercell, and the charges that came out stable, except those whose energy is only an estimate. Each functional relaxes from the last one's structure, and stops once it's predicted to gain under 8 meV more (16 in r²SCAN, after its first step), so distances may be a few hundredths of an Å off its own minimum, or still the last one's. One k-point can split bonds that should be equal, by as much as 6% for a soft centre in a narrow gap, and so a splitting of that size doesn't show a real distortion. A guest's move off its site may be false too. Orbitals are Kohn–Sham ones at the supercell's one k-point, which misses the band edges, and count from that functional's own valence-band top with no correction for the cell's charge, so they aren't transition levels. The nearest atoms needn't all be bonded.", "host_band_edges_on_r²SCAN's_structure_with_the_mean_potentials_aligned": {"r²SCAN": {"valence_band_top_eV": 0.0, "conduction_band_bottom_eV": 1.72}, "HSE06": {"valence_band_top_eV": -0.49, "conduction_band_bottom_eV": 1.74}}, "host_static_permittivity_in_r²SCAN_principal_values": [9.9, 9.9, 9.9], "r²SCAN": {"moments_and_shares": "within VASP's atomic spheres", "nearest_atoms_of_the_replaced_atom_Å": {"Si": [1.89, 1.89, 1.89, 1.89]}, "by_charge": {"+3": {"nearest_atoms_Å": {"Si": [2.26, 2.26, 2.26, 2.69], "C": [2.33, 2.34, 2.34]}, "guest_off_its_site_Å": 0.92, "largest_move_of_a_host_atom_Å": 0.46, "the_cell's_moment_μB": 0, "highest_filled_orbital": {"eV": -0.26, "percent_on_the_guest": 14}, "lowest_empty_orbital": {"eV": 0.94, "percent_on_the_guest": 65}}, "+2": {"nearest_atoms_Å": {"Si": [2.23, 2.24, 2.25, 2.66], "C": [2.35, 2.36, 2.37]}, "guest_off_its_site_Å": 0.93, "largest_move_of_a_host_atom_Å": 0.47, "the_cell's_moment_μB": 1, "moment_on_the_guest_μB": 0.6, "highest_filled_orbital": {"eV": 0.62, "percent_on_the_guest": 62}, "lowest_empty_orbital": {"eV": 1.13, "percent_on_the_guest": 66}}, "+1": {"nearest_atoms_Å": {"Si": [2.21, 2.23, 2.23, 2.62], "C": [2.37, 2.38, 2.38]}, "guest_off_its_site_Å": 0.95, "largest_move_of_a_host_atom_Å": 0.42, "the_cell's_moment_μB": 2, "moment_on_the_guest_μB": 1.2, "highest_filled_orbital": {"eV": 0.77, "percent_on_the_guest": 65}, "lowest_empty_orbital": {"eV": 1.84, "percent_on_the_guest": 65}}, "0": {"nearest_atoms_Å": {"Si": [2.18, 2.18, 2.19, 2.61], "C": [2.3, 2.35, 2.39]}, "guest_off_its_site_Å": 1.01, "largest_move_of_a_host_atom_Å": 0.44, "the_cell's_moment_μB": 1, "moment_on_the_guest_μB": 0.61, "highest_filled_orbital": {"eV": 1.33, "percent_on_the_guest": 63}, "lowest_empty_orbital": {"eV": 2.03, "percent_on_the_guest": 66}}}}, "HSE06": {"moments_and_shares": "Hirshfeld's and Voronoi's, in our DFT code", "nearest_atoms_of_the_replaced_atom_Å": {"Si": [1.89, 1.89, 1.89, 1.89]}, "by_charge": {"+3": {"nearest_atoms_Å": {"Si": [2.26, 2.26, 2.26, 2.73], "C": [2.29, 2.29, 2.29]}, "guest_off_its_site_Å": 0.96, "largest_move_of_a_host_atom_Å": 0.46, "the_cell's_moment_μB": 0, "highest_filled_orbital": {"eV": -0.23, "percent_on_the_guest": 9}, "lowest_empty_orbital": {"eV": 1.6, "percent_on_the_guest": 42}}, "+2": {"nearest_atoms_Å": {"Si": [2.23, 2.24, 2.24, 2.67], "C": [2.33, 2.34, 2.35]}, "guest_off_its_site_Å": 0.95, "largest_move_of_a_host_atom_Å": 0.47, "the_cell's_moment_μB": 1, "moment_on_the_guest_μB": 0.57, "highest_filled_orbital": {"eV": 0.55, "percent_on_the_guest": 38}, "lowest_empty_orbital": {"eV": 1.84, "percent_on_the_guest": 43}}, "+1": {"nearest_atoms_Å": {"Si": [2.21, 2.23, 2.23, 2.65], "C": [2.32, 2.33, 2.34]}, "guest_off_its_site_Å": 1.0, "largest_move_of_a_host_atom_Å": 0.41, "the_cell's_moment_μB": 2, "moment_on_the_guest_μB": 1.12, "highest_filled_orbital": {"eV": 0.8, "percent_on_the_guest": 41}, "lowest_empty_orbital": {"eV": 2.44, "percent_on_the_guest": 32}}, "0": {"nearest_atoms_Å": {"Si": [2.19, 2.19, 2.2, 2.63], "C": [2.28, 2.32, 2.38]}, "guest_off_its_site_Å": 1.03, "largest_move_of_a_host_atom_Å": 0.44, "the_cell's_moment_μB": 1, "moment_on_the_guest_μB": 0.57, "highest_filled_orbital": {"eV": 1.37, "percent_on_the_guest": 37}, "lowest_empty_orbital": {"eV": 2.72, "percent_on_the_guest": 30}}}}, "DD-RSH-CAM": {"moments_and_shares": "Hirshfeld's and Voronoi's, in our DFT code", "nearest_atoms_of_the_replaced_atom_Å": {"Si": [1.89, 1.89, 1.89, 1.89]}, "by_charge": {"+3": {"nearest_atoms_Å": {"Si": [2.26, 2.26, 2.26, 2.73], "C": [2.29, 2.3, 2.3]}, "guest_off_its_site_Å": 0.96, "largest_move_of_a_host_atom_Å": 0.46, "the_cell's_moment_μB": 0, "highest_filled_orbital": {"eV": -0.25, "percent_on_the_guest": 8}, "lowest_empty_orbital": {"eV": 1.91, "percent_on_the_guest": 41}}, "+2": {"nearest_atoms_Å": {"Si": [2.23, 2.24, 2.24, 2.67], "C": [2.34, 2.34, 2.35]}, "guest_off_its_site_Å": 0.94, "largest_move_of_a_host_atom_Å": 0.47, "the_cell's_moment_μB": 1, "moment_on_the_guest_μB": 0.59, "highest_filled_orbital": {"eV": 0.52, "percent_on_the_guest": 38}, "lowest_empty_orbital": {"eV": 2.14, "percent_on_the_guest": 42}}, "+1": {"nearest_atoms_Å": {"Si": [2.21, 2.22, 2.23, 2.65], "C": [2.33, 2.34, 2.35]}, "guest_off_its_site_Å": 0.99, "largest_move_of_a_host_atom_Å": 0.41, "the_cell's_moment_μB": 2, "moment_on_the_guest_μB": 1.16, "highest_filled_orbital": {"eV": 0.73, "percent_on_the_guest": 40}, "lowest_empty_orbital": {"eV": 2.75, "percent_on_the_guest": 29}}, "0": {"nearest_atoms_Å": {"Si": [2.19, 2.19, 2.2, 2.63], "C": [2.28, 2.33, 2.38]}, "guest_off_its_site_Å": 1.03, "largest_move_of_a_host_atom_Å": 0.44, "the_cell's_moment_μB": 1, "moment_on_the_guest_μB": 0.6, "highest_filled_orbital": {"eV": 1.37, "percent_on_the_guest": 36}, "lowest_empty_orbital": {"eV": 3.02, "percent_on_the_guest": 28}}}}}, "structure": {"host": {"relaxed_in": "r²SCAN", "relaxed_by": "our DFT code", "cell": {"a": 4.357}, "sites": [["Si", "4a", 0, 0, 0], ["C", "4c", 0.25, 0.25, 0.25]], "starting_structure": "a measured one from the Crystallography Open Database"}, "defect_in_r²SCAN": {"supercell_vectors_Å": [[0.0, -4.357, 8.713], [8.713, 0.0, 4.357], [-4.357, 8.713, 0.0]], "the_16_nearest_atoms_from_the_guest_by_charge_Å": {"+3": [["Si", -2.0, 0.74, 0.73], ["Si", 0.74, -2.01, 0.73], ["Si", 0.74, 0.73, -2.01], ["C", -0.5, 1.62, 1.6], ["C", 1.62, -0.51, 1.6], ["C", 1.62, 1.61, -0.51], ["Si", -1.56, -1.55, -1.56], ["Si", 0.56, 0.57, 2.78], ["Si", 0.58, 2.8, 0.55], ["Si", 2.81, 0.55, 0.54], ["C", -0.56, -2.79, 1.72], ["C", -2.79, 1.72, -0.57], ["C", 1.73, -2.8, -0.57], ["C", -2.81, -0.56, 1.71], ["C", -0.56, 1.72, -2.8], ["C", 1.73, -0.57, -2.8]], "+2": [["Si", 0.73, -1.99, 0.69], ["Si", -2.0, 0.78, 0.64], ["Si", 0.67, 0.75, -2.01], ["C", 1.64, -0.52, 1.6], ["C", -0.52, 1.67, 1.58], ["C", 1.61, 1.64, -0.55], ["Si", -1.55, -1.49, -1.57], ["Si", 0.55, 0.6, 2.73], ["Si", 2.78, 0.57, 0.51], ["Si", 0.57, 2.82, 0.52], ["C", -0.57, -2.77, 1.69], ["C", -2.81, -0.51, 1.67], ["C", 1.73, -2.79, -0.6], ["C", 1.71, -0.52, -2.82], ["C", -2.84, 1.78, -0.6], ["C", -0.57, 1.76, -2.86]], "+1": [["Si", -2.0, -0.67, -0.68], ["Si", 0.7, -0.67, 2.01], ["Si", 0.69, 2.01, -0.68], ["C", -0.55, -1.63, -1.62], ["C", 1.64, -1.63, 0.56], ["C", 1.63, 0.56, -1.64], ["Si", -1.5, 1.53, 1.51], ["Si", 0.54, -2.75, -0.53], ["Si", 2.75, -0.53, -0.54], ["Si", 0.54, -0.55, -2.75], ["C", -2.82, -1.7, 0.58], ["C", -2.83, 0.58, -1.71], ["C", -0.55, -1.7, 2.84], ["C", -0.56, 2.85, -1.72], ["C", 1.73, 0.58, 2.84], ["C", 1.72, 2.85, 0.56]], "0": [["Si", 0.71, -0.5, 2.0], ["Si", 0.66, 2.0, -0.57], ["Si", -2.02, -0.55, -0.65], ["C", -0.55, -1.55, -1.6], ["C", 1.67, -1.55, 0.59], ["C", 1.65, 0.63, -1.61], ["Si", -1.46, 1.56, 1.51], ["Si", 0.55, -2.67, -0.49], ["Si", 0.55, -0.45, -2.72], ["Si", 2.76, -0.44, -0.51], ["C", -2.82, -1.62, 0.61], ["C", -0.52, -1.59, 2.86], ["C", -0.53, 2.91, -1.65], ["C", -2.86, 0.67, -1.7], ["C", 1.72, 2.94, 0.59], ["C", 1.76, 0.68, 2.9]]}}}, "notes": {"on all the methods": ["Charges from +3 to −1 were calculated, in a supercell of 72 atoms whose images lie 9.7 Å apart. There, at one mean-value k-point, away from Γ, VASP relaxed 81 defect structures with PBEsol, and then, with r²SCAN, the best at each charge that the defect held. A relaxation stops, often at its first step in the second functional, once it is predicted to gain under 4 meV more in the first or 8 meV in the second (16 after its first step), and that gain is counted. One that runs out of steps may have up to 50 meV left. The size correction (after Kumagai and Oba) uses a static permittivity of 9.9. Of the structures in PBEsol, 60 began from random distortions, at charges of +3, +2, +1, 0 and −1. Where PBEsol left other forms near the best there, the lowest few were relaxed in r²SCAN too. That stage found no clearly lower state that is counted.", "No charge more positive than +3 was calculated, though it may reach one, so a level may be missing, and the formation energy too high.", "Only the nearest neighbours are listed, so longer bonds may be left out.", "Every value leaves out spin–orbit coupling, which in r²SCAN hardly changes the host's gap. It is strong in the 5d shell of Re, so any level or spin that involves that shell is less sure.", "The host was relaxed with its symmetry kept. On a coarser k-mesh that both codes took, VASP's gap with the supercell's PAW files differs from our DFT code's in HSE06 by +0.004 eV (+0.2%), and in DD-RSH-CAM by +0.025 eV (+1.0%).", "DD-RSH-CAM's share of exact exchange comes from the electronic permittivity in r²SCAN, and wasn't made self-consistent. Fitted to the screening in the random-phase approximation on r²SCAN's bands, its inverse range is 1.45 Å⁻¹.", "The search can still miss a lower structure. In 91 settled defects of a random sample, twelve further random starting structures at each charge that they held lowered the least energy at some Fermi level by over 0.1 eV in 11, in r²SCAN's first supercell. The median of those falls was 0.4 eV (17% of the gap), and the largest 1.9 eV. Counting unstable charges too, 27 of 424 states fell by over 0.1 eV. This record's values include no such further random structures.", "To scale any error here, 0.1 eV is 4.5% of this crystal's gap in HSE06. The tests and other runs of ours that the methods' notes cite mostly used earlier builds of the programs."], "on r²SCAN": ["Aligned by the mean electrostatic potential, HSE06's valence-band top lies 0.49 eV below r²SCAN's, and its conduction-band bottom 0.01 eV above r²SCAN's, whose gap is 1.72 eV with the supercell's settings. Unless it is said below, a deep level stays put while those edges move, so its depth changes by that edge's shift.", "With r²SCAN, VASP also relaxed the states that are stable or nearly so in a larger supercell, of 144 atoms whose images lie 12.7 Å apart, and corrected them likewise. That changed their energies by +0.02 eV at +3, +0.02 eV at +2, +0.01 eV at +1, +0.04 eV at 0 and +0.04 eV at −1. The results include those changes, while the structures and the relaxation that follows a capture are the first cell's. Any other charge takes the change of the nearest one that was repeated. Counting from the valence-band top, the first cell alone gave (+3/+2) at 0.38 eV; (+2/+1) at 0.89 eV; (+1/0) at 1.90 eV.", "No negative state was found to be stable in the gap (though the crossing (0/−1) lies only 0.24 eV inside the conduction band).", "At a charge of +3, it has 4 Si at 2.26 to 2.69 Å and 3 C at 2.34 Å, where C had 4 Si at 1.89 Å, and lies 0.9 Å off the site. At a charge of +2, with one unpaired electron and 74% of the atoms' spin on one Re, it has 4 Si at 2.23 to 2.66 Å and 3 C at 2.36 Å, where C had 4 Si at 1.89 Å, and lies 0.9 Å off the site. At a charge of +1, with two unpaired electrons and 76% of the atoms' spin on one Re, it has 4 Si at 2.21 to 2.62 Å and 3 C at 2.37 Å, where C had 4 Si at 1.89 Å, and lies 1.0 Å off the site. At a charge of 0, with one unpaired electron and 74% of the atoms' spin on one Re, it has 4 Si at 2.18 to 2.61 Å and 3 C at 2.30 to 2.39 Å, where C had 4 Si at 1.89 Å, and lies 1.0 Å off the site.", "At a charge of +2 the defect can capture an electron from the conduction-band bottom, which frees 1.35 eV. The atoms then move, by 1.0 amu^½ Å in mass-weighted distance, and give 0.27 eV to phonons, so the emission peaks at 1.08 eV. Of that relaxation, 0.09 eV is the correction for the cell's size, mostly for the ions' polarisation beyond it. The motion and its forces are only those within the cell. By the forces that set off that motion, the phonons' mean energy is 76 meV, and so the Huang–Rhys factor is 3.6. That makes the band 0.34 eV wide at half its height in the cold, and 0.36 eV at 300 K. The two states' parabolas cross 1.1 eV up, which is the classical barrier to capture without light. Any error in HSE06's gap passes into these energies. The two charges' structures weren't found in matching places and orientations, and copies that are alike in the crystal can differ in energy in this supercell at its one k-point. So the final state was relaxed again from its copy nearest the initial structure, and ended 0.05 eV higher. The forces lead towards that copy, so the relaxation and distance above are to it. Stiff modes rule the phonons' mean energy, so the Huang–Rhys factor is a lower bound. This isn't the light of a transition within Re's own d or f shells, which wasn't calculated. In our tests of an earlier version of this method in GaN, emission peaks were 0.15 to 0.9 eV too low, or 4 to 26% of its gap.", "Where Re has a partly filled d or f shell, its levels are less sure, since r²SCAN misplaces such a shell.", "The supercell's shape and volume were held, and the strain around this Re reaches its images, so the formation energies may be too high or too low.", "The size correction reaches 2.1 eV in the first supercell, so the energy at a charge of +3 is less sure. The level (+3/+2) lies inside r²SCAN's own valence band, and would leave the gap if it moved with that edge to HSE06's.", "The chemical potentials rest on energies at 0 K in r²SCAN, by our DFT code, of the elements, the host and any competing phases, each relaxed within its symmetry and searched for lower magnetic states in small cells. Those phases were picked from lists of known and predicted crystals by earlier calculations and learned potentials' estimates, so one may have been missed. Unmeasured cells that seem to be only the host with a little of the guest weren't counted."], "on HSE06": ["Our DFT code then relaxed the perfect cell and five of the defect's structures in HSE06, on the same lattice. The perfect cell's atoms hardly moved. The valence-band top is the perfect cell's highest level, moved by HSE06's step from its k-point to the true top, and the gap of 2.2 eV is HSE06's by our DFT code.", "At each structure's end our DFT code searched for a lower electronic state, with the net spin free. The atoms were held in that search, so it can miss a state that is lower only once they have moved. For the states that count it found none more than 0.03 eV lower.", "With r²SCAN, VASP also relaxed the states that are stable or nearly so in a larger supercell, of 144 atoms whose images lie 12.7 Å apart, and corrected them likewise. That changed their energies by +0.02 eV at +3, +0.02 eV at +2, +0.01 eV at +1, +0.04 eV at 0 and +0.04 eV at −1. HSE06 wasn't run in that cell, and its energies at those charges are given the same changes. Any other charge takes the change of the nearest one that was repeated.", "As the Fermi level rises through the gap, the defect's charge goes from +3 to +2, then +1, then 0. (+3/+2) lies 0.22 eV above the valence-band top and 2.01 eV below the conduction-band bottom. (+2/+1) lies 0.73 eV above the valence-band top and 1.50 eV below the conduction-band bottom. (+1/0) lies 1.77 eV above the valence-band top and 0.46 eV below the conduction-band bottom. No negative state was found to be stable in the gap (though the crossing (0/−1) lies only 0.12 eV inside the conduction band).", "Counting from the valence-band top, the study from r²SCAN's energies, in the same gap, has (+3/+2) at 0.39 eV; (+2/+1) at 0.88 eV; (+1/0) at 1.93 eV.", "At a charge of +3, it has 4 Si at 2.26 to 2.73 Å and 3 C at 2.29 Å, where C had 4 Si at 1.89 Å, and lies 1.0 Å off the site. At a charge of +2, with one unpaired electron and 55% of the atoms' spin on one Re, it has 4 Si at 2.23 to 2.67 Å and 3 C at 2.34 Å, where C had 4 Si at 1.89 Å, and lies 0.9 Å off the site. At a charge of +1, with two unpaired electrons and 56% of the atoms' spin on one Re, it has 4 Si at 2.21 to 2.65 Å and 3 C at 2.33 Å, where C had 4 Si at 1.89 Å, and lies 1.0 Å off the site. At a charge of 0, with one unpaired electron and 57% of the atoms' spin on one Re, it has 4 Si at 2.19 to 2.63 Å and 3 C at 2.28 to 2.38 Å, where C had 4 Si at 1.89 Å, and lies 1.0 Å off the site.", "The defect's own relaxation in HSE06 gained 0.02 eV at +3, 0.03 eV at +2, 0.02 eV at +1, 0.03 eV at 0 and 0.01 eV at −1.", "At a charge of +2 the defect can capture an electron from the conduction-band bottom, which frees 1.50 eV. The atoms then move, by 1.2 amu^½ Å in mass-weighted distance, and give 0.30 eV to phonons, so the emission peaks at 1.20 eV. Of that relaxation, 0.09 eV is the correction for the cell's size, mostly for the ions' polarisation beyond it. The motion and its forces are only those within the cell. By the forces that set off that motion, the phonons' mean energy is 74 meV, and so the Huang–Rhys factor is 4.1. That makes the band 0.35 eV wide at half its height in the cold, and 0.37 eV at 300 K. The two states' parabolas cross 1.2 eV up, which is the classical barrier to capture without light. Any error in HSE06's gap passes into these energies. The two charges' structures weren't found in matching places and orientations, and copies that are alike in the crystal can differ in energy in this supercell at its one k-point. So the final state was relaxed again from its copy nearest the initial structure, and ended 0.06 eV higher. The forces lead towards that copy, so the relaxation and distance above are to it. Stiff modes rule the phonons' mean energy, so the Huang–Rhys factor is a lower bound. This isn't the light of a transition within Re's own d or f shells, which wasn't calculated. This hybrid's light, as it's calculated here, wasn't checked against measurement.", "Where Re has a partly filled d or f shell, its levels are less sure, since its starting structures and spins come from semilocal functionals, and a hybrid too can misplace such a shell. That near the valence-band top, and at so high a charge, (+3/+2) may not lie in the gap at all, given the error of the correction for the cell's size."], "on DD-RSH-CAM": ["Our DFT code then relaxed the perfect cell and five of the defect's structures in DD-RSH-CAM, on the same lattice. The perfect cell's atoms hardly moved. The valence-band top is the perfect cell's highest level, moved by DD-RSH-CAM's step from its k-point to the true top, and the gap of 2.4 eV is DD-RSH-CAM's by our DFT code. DD-RSH-CAM's share of exact exchange falls from 100% at short range to 15% at long range, which is the inverse of the crystal's electronic permittivity, and is half way between at 0.3 Å.", "At each structure's end our DFT code searched for a lower electronic state, with the net spin free. The atoms were held in that search, so it can miss a state that is lower only once they have moved. For the states that count it found none more than 0.03 eV lower.", "With r²SCAN, VASP also relaxed the states that are stable or nearly so in a larger supercell, of 144 atoms whose images lie 12.7 Å apart, and corrected them likewise. That changed their energies by +0.02 eV at +3, +0.02 eV at +2, +0.01 eV at +1, +0.04 eV at 0 and +0.04 eV at −1. DD-RSH-CAM wasn't run in that cell, and its energies at those charges are given the same changes. Any other charge takes the change of the nearest one that was repeated.", "As the Fermi level rises through the gap, the defect's charge goes from +3 to +2, then +1, then 0. (+3/+2) lies 0.35 eV above the valence-band top and 2.09 eV below the conduction-band bottom. (+2/+1) lies 0.85 eV above the valence-band top and 1.59 eV below the conduction-band bottom. (+1/0) lies 1.93 eV above the valence-band top and 0.51 eV below the conduction-band bottom. No negative state was found to be stable in the gap (though the crossing (0/−1) lies only 0.05 eV inside the conduction band).", "Counting from the valence-band top, the study from r²SCAN's energies, in HSE06's gap of 2.2 eV, has (+3/+2) at 0.39 eV; (+2/+1) at 0.88 eV; (+1/0) at 1.93 eV. That puts (+3/+2) 1.84 eV, (+2/+1) 1.35 eV and (+1/0) 0.30 eV below HSE06's conduction-band bottom.", "At a charge of +3, it has 4 Si at 2.26 to 2.73 Å and 3 C at 2.30 Å, where C had 4 Si at 1.89 Å, and lies 1.0 Å off the site. At a charge of +2, with one unpaired electron and 57% of the atoms' spin on one Re, it has 4 Si at 2.23 to 2.67 Å and 3 C at 2.34 Å, where C had 4 Si at 1.89 Å, and lies 0.9 Å off the site. At a charge of +1, with two unpaired electrons and 58% of the atoms' spin on one Re, it has 4 Si at 2.21 to 2.65 Å and 3 C at 2.34 Å, where C had 4 Si at 1.89 Å, and lies 1.0 Å off the site. At a charge of 0, with one unpaired electron and 60% of the atoms' spin on one Re, it has 4 Si at 2.19 to 2.63 Å and 3 C at 2.28 to 2.38 Å, where C had 4 Si at 1.89 Å, and lies 1.0 Å off the site.", "The defect's own relaxation in DD-RSH-CAM gained 0.01 eV at +3, 0.03 eV at +2, 0.01 eV at +1, 0.03 eV at 0 and 0.01 eV at −1.", "At a charge of +2 the defect can capture an electron from the conduction-band bottom, which frees 1.59 eV. The atoms then move, by 1.1 amu^½ Å in mass-weighted distance, and give 0.30 eV to phonons, so the emission peaks at 1.29 eV. Of that relaxation, 0.09 eV is the correction for the cell's size, mostly for the ions' polarisation beyond it. The motion and its forces are only those within the cell. By the forces that set off that motion, the phonons' mean energy is 75 meV, and so the Huang–Rhys factor is 4.1. That makes the band 0.35 eV wide at half its height in the cold, and 0.37 eV at 300 K. The two states' parabolas cross 1.4 eV up, which is the classical barrier to capture without light. Any error in DD-RSH-CAM's gap passes into these energies. The two charges' structures weren't found in matching places and orientations, and copies that are alike in the crystal can differ in energy in this supercell at its one k-point. So the final state was relaxed again from its copy nearest the initial structure, and ended 0.06 eV higher. The forces lead towards that copy, so the relaxation and distance above are to it. Stiff modes rule the phonons' mean energy, so the Huang–Rhys factor is a lower bound. This isn't the light of a transition within Re's own d or f shells, which wasn't calculated. This hybrid's light, as it's calculated here, wasn't checked against measurement.", "Where Re has a partly filled d or f shell, its levels are less sure, since its starting structures and spins come from semilocal functionals, and a hybrid too can misplace such a shell."]}, "run_times": ["HSE06 single point, with a search for lower states, in our DFT code (72 atoms): 85 s on 8 vCPUs (AMD EPYC).", "HSE06 relaxation, with a search for lower states, in our DFT code, 2 runs (72 atoms): 34 to 347 s each on 8 vCPUs (AMD EPYC).", "HSE06 band edges of the host in our DFT code (2 atoms): 5 s on 16 vCPUs (AMD EPYC).", "HSE06 relaxation, with a search for lower states, in our DFT code, 5 runs (72 atoms): 15 to 23 s each on one H200.", "DD-RSH-CAM single point, with a search for lower states, in our DFT code (72 atoms): 107 s on 8 vCPUs (AMD EPYC).", "DD-RSH-CAM relaxation, with a search for lower states, in our DFT code, 2 runs (72 atoms): 48 to 415 s each on 8 vCPUs (AMD EPYC, Intel Xeon).", "DD-RSH-CAM band edges of the host in our DFT code (2 atoms): 7 s on 16 vCPUs (AMD EPYC).", "DD-RSH-CAM relaxation, with a search for lower states, in our DFT code, 5 runs (72 atoms): 19 to 36 s each on one H200.", "HSE06 single point, with a search for lower states, in our DFT code (72 atoms): 14 s on one H200.", "DD-RSH-CAM single point, with a search for lower states, in our DFT code (72 atoms): 27 s on one H200.", "HSE06 single point of a reference in our DFT code, 2 runs (2 to 4 atoms): 16 to 100 s each on 8 vCPUs (AMD EPYC, Intel Xeon).", "r²SCAN single point, with a search for lower states, in our DFT code, 5 runs (72 atoms): 24 to 139 s each on 8 vCPUs (AMD EPYC, Intel Xeon).", "r²SCAN single point of a reference in our DFT code, 2 runs (2 to 4 atoms): 4 to 13 s each on 8 vCPUs (AMD EPYC, Intel Xeon).", "G₀W₀ of the host in our DFT code (2 atoms): 6 s on 16 vCPUs (AMD EPYC).", "G₀W₀ of a doped supercell in our DFT code (72 atoms): 18 s on 16 vCPUs (Intel Xeon)."]}